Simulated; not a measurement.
{"film": "Ir", "face": "Ir(100)", "precursor": "Ir(CH2CHCH2)(CO)3", "co_reactants": ["O3"], "about": "A calculated cycle of thermal atomic layer deposition (ALD), in growth on one face of the film itself, so it says nothing of nucleation on another material. Its values are calculated, and use a measurement only where they say so. The precursor and the process may never have been tried, and volatility wasn't calculated. * marks an adsorbed species, (g) a gas and (s) a solid. Formulas show which atoms are joined, and no multiple bonds.", "caveat": "In rev-vdW-DF2's tests of this slab with Cl, CO and an adatom, a finer k-mesh than the energies' moved an energy of adsorption by up to 0.009 eV (0.5%), a wider cell (where the site was the same) by 0.02 eV (0.9%), and more held layers by 0.06 eV (3.3%), where the percentages are of those energies' mean size. This face is as it was cut. A real clean Ir(100) takes on a denser, nearly hexagonal top layer, which many adsorbates undo, and which wasn't calculated.", "series": ["Thermal ALD on Ir(100) with O3, in which the metal's precursor changes", "Thermal ALD on Ir(100) from Ir(CH2CHCH2)(CO)3, in which the co-reactant changes", "Thermal ALD from Ir(CH2CHCH2)(CO)3 and O3, in which the film or its face changes"], "conditions": "Ir(CH2CHCH2)(CO)3 at 10 Pa for 2 s, then O3 at 100 Pa for 10 s, each followed by 5 s in vacuum.", "method": {"slab": "The slab was cut from the crystal at rev-vdW-DF2's lattice (a = 3.859 Å), and is 7.7 Å thick, with its lowest 60% of atoms held. In rev-vdW-DF2 its surface energy is 22% above that of the lowest face that was tried, (111).", "dft": "Plane-wave PAW DFT in our DFT code. Each adsorbed fragment and each step was calculated alone on a slab about 11 to 14 Å wide. Learned potentials proposed poses and paths, and rev-vdW-DF2 gave the structures and the adsorbates' harmonic vibrations. r²SCAN+rVV10, optB88-vdW and RPBE are single points on those. optB88-vdW is close kin to rev-vdW-DF2, so their agreement shows little. RPBE has no dispersion, and can leave a molecule unbound on those structures, which acts as a false barrier to its landing, so its kinetics means little for bulky precursors.", "network": "The steps were listed by rule: the loss of each ligand, the scissions of small fragments, chosen transfers of H and of ligands, and the ways to volatile products. A step outside that list may be faster. A metal complex or silane that any of our cycles doses is taken only in the pose in which it lands, even where a step makes it on the face. Some have a form that is lower by 0.2 to about 2 eV, so such a step can be far too slow. A larger ligand breaks down only by the one or two routes that a rough search with the learned potential PET-MAD found easiest, and takes H in one order. That choice matters: for one Ru precursor, adding other cycles' carbon fragments cut the growth 7 to 600 times, and the precursor's own deposition thousands of times.", "rates": "Harmonic transition-state theory, on the adsorbates' own modes less a saddle's lowest, with those under 50 cm⁻¹ raised to that, and ideal gases with their full entropy. There's no tunnelling, and equivalent paths count once. Diffusion and a molecule's landing in its adsorbed state are assumed to have no barrier. An atom joins or leaves a solid, with no barrier, as a bare adatom. On a flat face a lone one usually lies well above the solid, so the last ligand may leave more easily at a real step or island. A metal atom can also do so with one of the face's O, as at a kink, and in a further run with one halogen. Either can give etching, which may or may not be real. Where DFT's layers of a compound film's own elements, or of Al or Zn, gather into islands, atoms also pass straight between those and the solids, which can speed etching as well as growth, though a step's values are a lone adatom's. Other atoms first have to leave theirs.", "simulation": "Our own mean-field rate equations, with 15 sites a nm² and nothing fitted to measurements, ran from the clean face for up to 100 cycles. Residues can go on building up for thousands, so even a growth that isn't marked as still changing may later fall, or stop. By-products never return, one with a metal, Si or B but no C or H leaves no faster than its vapour pressure in that functional allows (where it isn't also a reactant, and the calculated solids and 100 Pa of O2 can make it up; RPBE's is often many powers of ten above the others', and can give false etching), and the face keeps its structure. In a cycle, residues stay on top and block the face, and a solid that their chemical potentials favour is only noted. The precursor was also run by itself, on the steps that all its cycles on this face share, and once more with its metal's carbides, nitrides, oxides and phosphides free to grow and one atomic layer of the film within reach. Any carbon of its own can also become graphite, with no barrier, in a third such run, and in no other. In those three its own O, and its N except on a nitride, are crowded as its other fragments are. No other solid has a surface of its own, so the model can miss the growth of an oxide that ends a real window. The cycles ended sooner only where they repeated exactly, or were very slow to integrate. Any others are marked as still changing if their deposit varied by over 5% plus 0.005 atoms a nm² in the last 30, unless they swing. A swing's mean can depend on the time steps. Bare foreign adatoms that are under 1e-20 a site name no solid, unless the face also holds islands of them, or bare carbon chains.", "crowding": "A fragment's binding weakens as in DFT's layers of it, or of one with the same two or more atoms other than H, and steeply beyond the densest, which a small cell can make too sharp for a large ligand. Any other, and NH3, is raised by the layer's spreading pressure times its van der Waals footprint, and if it's volatile by at most its binding. Any attraction in DFT's layers is left out, unless single atoms gather into islands. A gas with a calculated vapour pressure counts as volatile above 1e-4 Pa, a sharp switch that can itself start or stop the growth. Only this cycle's own layers lend their curves, so another cycle on this face may crowd the same fragment differently. A molecule that may lie on top of the layer takes almost no room, so one that evaporates slowly can pile up past a layer. A metal complex's saddle is raised as its reactants are, and any other by the mean of its two sides. There are no hydrogen bonds between unlike species, so NH3 and H2O are hindered too much. In 5678 of our rev-vdW-DF2 calculations of a fragment or a saddle in a layer of another, made after this rule was chosen, the mean rise was 0.52 eV, and 0.80 eV by this rule, whose mean error was 0.50 eV (77% of the rises' mean size). 40% of those layers were of O, CO, Cl or F, and 75% on pure metals. A full layer can jam, since a step's products need their whole size in it, which can give a false lack of growth. Growth can be very sensitive to those sizes: making one residue 7% smaller cut one cycle's a hundredfold, and giving fragments that differ only in H their own sizes, in place of one, moved some onsets by over 200 K, in several functionals alike. The model also assumes that H crowds only H, that bare metal atoms crowd only each other, that a co-reactant's own O, N, halogen, Si, B, Al or Zn species crowd only each other (but for O beside a halide or oxide precursor), and that all the rest crowd each other. In DFT's layers those groups do crowd each other. The assumption stands in for a real layer's defects and for reactions on top of it, so the groups' amounts can add up to more than a real face holds. One further run has a single group. Where a layer was calculated in two cells, and its lone fragment binds more strongly in the wider one than in the narrower, that gain is left out, as is any smaller repulsion."}, "checks_against_measurements": ["This model missed our pass mark against published processes (70% of each outcome right, and temperatures within 50 K, better than guessing their median and 75% in order). So did an earlier version, whose cases guided its changes. It ran at its own doses, on flat faces, and is fitted to no case, but wasn't built blind to any. Growth counted, self-limited or not, at any temperature that the paper tried, unless one foreign solid stayed favoured. The figures are rev-vdW-DF2's. Its new cases are too few for a pass. Of 6 processes that grew the metal, it grew it in 3, but all of those are just old cases with one more dose. In 6 that grew an oxide or a nitride, it grew no metal, but nothing else either. For 7 precursors, its temperatures of decomposition were a mean 219 K from the published ones (42% of the absolute temperature; +162 K with its sign), or 120 K (23%; +40 K) if their carbon can become graphite, against 85 K for guessing their median. Many of the published ones are only upper bounds, and one is disputed. On the old cases, which are no test of the changes, it grew the metal in 19 of the 24 that did (RPBE in 4, and rev-vdW-DF2 in 2 if every adsorbate crowds every other), and wrongly in 3 of the 11 that didn't. It was off by 78 K (16%; +58 K) in 18 lowest reported temperatures of growth, against 47 K for guessing, and by 267 K (50%; +255 K) in 8 of decomposition, or 126 K (24%; +37 K) with graphite, against 86 K. Temperatures outside 50 to 650 °C count as those ends, and without graphite 9 of the 15 precursors didn't decompose below 650 °C. Most of the processes that grew the metal burn the ligands of Ru, Rh or Ir, and none confirms the model's growth from a chloride, or of a silicide or an aluminide.", "The model also missed our pass mark on published processes for Co, Cu, Ni, Pt, W and four nitrides, with no silicide or aluminide among them. They were listed beforehand, but the model was then changed after runs on closely related cycles, and a few weren't calculated. In rev-vdW-DF2 it grew the metal in 13 of 15 that did (7 if every adsorbate crowds every other, and 4 in RPBE), though two of those were only a Cu precursor's own decomposition. The count stayed at 13 until more of nitrogen's steps were added, which made it 14, but that came after these results had been seen, so the gain is no test. It grew the metal in just 2 of 12 more that had been set aside as poorer tests. It grew a conducting nitride in 2 of 10 that did, and only from 450 °C. Of 28 that gave an oxide, another nitride or nothing, it wrongly grew the conductor in 11 (4 with that crowding), and nothing in 14. With O₂ or O₃ as the only co-reactant, all 12 processes of Co, Cu, Ni and W really gave oxides, but it gave the metal in 7. It was off by a mean 122 K (23% of the absolute temperature; +89 K with its sign) in 11 lowest reported temperatures of growth, most of all on the nitrides, against 79 K for guessing their median. In 11 temperatures of decomposition, many only bounds and none on Cu or Ni, it was off by 264 K (51%; +264 K), or 135 K (26%; +84 K) with graphite, against 66 K. Those figures count as 650 °C the 2 that didn't grow below that, and the 7 that didn't decompose (1 with graphite).", "Against the tabulated enthalpies of 26 whole reactions of 12 precursors (halides, carbonyls and RuO₄), for each molecule of precursor, the mean absolute error was 1.57 eV (47% of the mean size) in rev-vdW-DF2, 1.59 (47%) in r²SCAN+rVV10, 1.94 (57%) in optB88-vdW and 1.76 (52%) in RPBE. Every one was too far uphill in every method, so the methods' spread doesn't show this error. VASP repeated three of them in all but RPBE, and was a further 0.05 to 0.36 eV uphill (2% to 13% of the error). In rev-vdW-DF2, 93 differences between them of over 0.3 eV (5.1 on average) were 15% off, and 95% had the right sign. So rev-vdW-DF2 missed our pass mark (0.5 eV and 15%). For 3 that burn two precursors' ligands, the mean absolute error was 5.53 eV (8.9% of the mean size) in rev-vdW-DF2, 4.46 (7.1%) in r²SCAN+rVV10, 5.67 (9.1%) in optB88-vdW and 4.88 (7.8%) in RPBE. So rev-vdW-DF2 missed our pass mark (the same).", "Against 15 barriers of small molecules on Ru, Rh, Ir and NiAl, derived from measurements (three are those of functionals that match molecular beams, one of them RPBE), the mean absolute error was 0.41 eV (46% of the mean size) in rev-vdW-DF2, 0.50 (55%) in r²SCAN+rVV10, 0.35 (39%) in optB88-vdW and 0.16 (18%) in RPBE. On average rev-vdW-DF2 put the 7 from the gas 0.56 eV (77%) too low, the 5 splittings on the surface 0.29 eV (31%) too low and the 3 recombinations 0.28 eV (22%) too high. In rev-vdW-DF2, 29 differences between them of over 0.2 eV (0.87 on average) were 58% off, and 86% had the right sign. So rev-vdW-DF2 missed our pass mark (0.2 eV and 25%, with differences under 50% off and 85% right in sign). RPBE met it. Trends between faces are barely tested. No measured case had a halogen, a precursor or a large ligand, or was on Mo or a silicide.", "Against 9 binding energies of H, O and small molecules on Ru, Rh and Ir, derived from measurements, the mean absolute error was 0.33 eV (29% of the mean size) in rev-vdW-DF2, 0.49 (43%) in r²SCAN+rVV10, 0.33 (29%) in optB88-vdW and 0.29 (25%) in RPBE. In rev-vdW-DF2, all of them were too strong. RPBE's error is mostly that of NH₃ and two alkanes, which it binds too weakly or not at all. In rev-vdW-DF2, 7 differences between them of over 0.2 eV (0.61 on average) were 25% off, and 100% had the right sign. So rev-vdW-DF2 missed our pass mark (0.2 eV and 25%, with differences under 50% off and 85% right in sign). Trends between faces are barely tested. No measured case had a halogen, a precursor or a large ligand, or was on Mo or a compound."], "this_network": {"fragments": 62, "steps": {"with a saddle": 114, "with no saddle on their lowest proposed path": 3, "with an estimated top": 3, "dropped, since a fragment of theirs falls apart by itself": 2, "left out for want of a value": 1}, "layers": 11, "left_out": ["C2H5* → CH3* + CH2*"]}, "how_steps_are_given": "Each functional's list is the reaction energy and the barrier (electronic, in eV), and log10 of the rate constant per second at 200, 300 and 400 °C. All are for the bare face, and count from reactants that lie apart, so crowding changes them. A rate is the constant times each reactant's coverage, and a landing's is for one site at its dose's pressure. The bonds and the prefactor are rev-vdW-DF2's, and the prefactor goes with the electronic barrier at 300 °C. The lists of fastest steps rank only scissions, chosen transfers and desorption, and not additions or most other reverse steps, which may be faster.", "cycle": {"simulation": "rev-vdW-DF2's at 225 °C", "outcome": "self-limited growth", "its last cycle's balance for each Ir atom, to two figures, without traces but with side reactions, which an endless supply of gas can make huge": "Ir(CH2CHCH2)(CO)3(g) + 3.5e+06 O3(g) → Ir(s) + 4.9 CO2(g) + 0.22 C2H2(g) + 0.7 CO(g) + 1.4 H2(g) + 5.3e+06 O2(g) + 0.9 H2O(g)", "doubt": "For its gases to leave at 225 °C, the model's crowding has to weaken their binding: C2H2's by at least 1.9 eV. On a real face they may stay, or react in another way.", "route": "One closed route along that cycle's net flows, for one unit of Ir. Others run beside it, so its net reaction needn't be the balance.", "net": {"reaction": "Ir(CH2CHCH2)(CO)3(g) + 19/2 O3(g) → Ir(s) + 6 CO2(g) + 2 H2(g) + 19/2 O2(g) + 1/2 H2O(g)", "electronic energy, and free energy at 200, 300 and 400 °C with each gas at 1 bar, in eV": {"rev-vdW-DF2": [-33.31, -38.03, -38.98, -39.92], "r²SCAN+rVV10": [-37.69, -42.41, -43.36, -44.3], "optB88-vdW": [-33.77, -38.48, -39.44, -40.37], "RPBE": [-34.3, -39.02, -39.97, -40.91]}, "agreement": "The functionals agree on the sign at 300 °C, where they differ by up to 4.38 eV, or 11% of its mean size.", "by_other_methods": {"about": "Enthalpy at 298 K, partly from measurement. The gases and the solid's free atoms are in each method, in Gaussians, with rev-vdW-DF2's vibrations. The atoms condense by their elements' measured enthalpies of sublimation (CRC Handbook, 2000), and a compound forms from its elements in rev-vdW-DF2. It has no spin–orbit coupling, whose lowering of a heavy atom would put deposition further downhill. No rate or simulation uses it. Against the tabulated enthalpies of 12 reductions of gaseous halides and oxides by H₂, the mean absolute error was 0.46 eV (20% of the mean size) in ωB97M-V, 0.55 (23%) in ωB97M(2) and 0.35 (15%) in CCSD(T). So ωB97M-V missed our pass mark (0.5 eV and 15%). On the 26 reactions by which the slabs' methods were checked, the mean absolute error was 0.72 eV (21% of the mean size) in ωB97M-V, 0.85 (25%) in ωB97M(2) and 0.32 (9.4%) in CCSD(T). On the 3 that burn ligands, the mean absolute error was 1.68 eV (2.7% of the mean size) in ωB97M-V, 1.68 (2.7%) in ωB97M(2) and 0.32 (2.1%) in CCSD(T) (on the 1 that gave a value). No scored case had Rh or Ir.", "enthalpy_at_25_°C_eV": {"CCSD(T)": -36.29, "ωB97M-V": -39.44, "ωB97M(2)": -38.36}}}, "doses": [{"dose": "Ir(CH2CHCH2)(CO)3", "sum": "Ir(CH2CHCH2)(CO)3(g) + 3 O* → Ir(s) + 3 CO2(g) + 2 H2(g) + CHC* + C*", "steps": [{"step": "Ir(CH2CHCH2)(CO)3(g) → Ir(CH2CHCH2)(CO)3*", "rev-vdW-DF2": [-5.11, 0.0, 3.7, 3.6, 3.6], "r²SCAN+rVV10": [-5.78, 0.0, 3.7, 3.6, 3.6], "optB88-vdW": [-5.0, 0.0, 3.7, 3.6, 3.6], "RPBE": [-2.99, 0.0, 3.7, 3.6, 3.6]}, {"step": "Ir(CH2CHCH2)(CO)3* → Ir(CH2CHCH2)(CO)* + 2 CO*, with no saddle by assumption", "note": "Many starts of Ir(CH2CHCH2)(CO)3* fell apart as they relaxed on the learned potential PET-MAD, so the simulation lets it split and rejoin with no saddle, beside any path that has one. DFT didn't test that.", "reaction_energy_eV": {"rev-vdW-DF2": -0.91, "r²SCAN+rVV10": -1.05, "optB88-vdW": -0.92, "RPBE": -1.1}}, {"step": "Ir(CH2CHCH2)(CO)* → Ir(CO)* + CH2CHCH2*", "rev-vdW-DF2": [-0.03, 0.35, 9.5, 10.2, 10.7], "r²SCAN+rVV10": [0.02, 0.38, 9.2, 9.9, 10.4], "optB88-vdW": [-0.09, 0.31, 9.9, 10.5, 10.9], "RPBE": [-0.16, 0.31, 10.0, 10.6, 11.0], "bonds_at_the_saddle": "Ir–C 3.20 Å", "log10_prefactor": 13.3}, {"step": "CH2CHCH2* → CH2CHCH* + H*", "rev-vdW-DF2": [-0.36, 0.31, 10.9, 11.3, 11.6], "r²SCAN+rVV10": [-0.56, 0.23, 11.8, 12.0, 12.2], "optB88-vdW": [-0.23, 0.39, 10.0, 10.6, 11.0], "RPBE": [-0.2, 0.38, 10.1, 10.7, 11.0], "bonds_at_the_saddle": "C–H 1.51 Å", "log10_prefactor": 14.0}, {"step": "CH2CHCH* → CHCHCH* + H*", "rev-vdW-DF2": [-0.57, 0.08, 12.8, 12.9, 12.9], "r²SCAN+rVV10": [-0.63, 0.07, 13.0, 13.0, 13.0], "optB88-vdW": [-0.56, 0.1, 12.6, 12.7, 12.7], "RPBE": [-0.53, 0.1, 12.6, 12.7, 12.8], "bonds_at_the_saddle": "C–H 1.47 Å", "log10_prefactor": 13.6}, {"step": "CHCHCH* → C2H2* + CH*", "rev-vdW-DF2": [-0.63, 0.96, 3.3, 5.0, 6.2], "r²SCAN+rVV10": [-0.71, 0.93, 3.6, 5.2, 6.4], "optB88-vdW": [-0.52, 1.0, 2.8, 4.6, 5.9], "RPBE": [-0.61, 0.99, 3.0, 4.8, 6.0], "bonds_at_the_saddle": "C–C 2.02 Å", "log10_prefactor": 13.4}, {"step": "Ir(CO)* → Ir* + CO*", "rev-vdW-DF2": [-0.05, 0.49, 7.5, 8.4, 9.0], "r²SCAN+rVV10": [-0.08, 0.48, 7.6, 8.4, 9.0], "optB88-vdW": [-0.08, 0.49, 7.5, 8.3, 9.0], "RPBE": [0.03, 0.63, 6.0, 7.1, 7.9], "bonds_at_the_saddle": "Ir–C 2.40 Å", "log10_prefactor": 12.6}, {"step": "C2H2* → CHC* + H*", "rev-vdW-DF2": [0.21, 0.94, 4.5, 6.1, 7.2], "r²SCAN+rVV10": [0.11, 0.92, 4.7, 6.2, 7.3], "optB88-vdW": [0.27, 1.0, 3.9, 5.6, 6.8], "RPBE": [0.26, 0.98, 4.1, 5.7, 6.9], "bonds_at_the_saddle": "C–H 1.47 Å", "log10_prefactor": 14.3}, {"step": "CO* + O* → CO2*", "times": "3", "rev-vdW-DF2": [0.86, 0.95, 2.3, 4.0, 5.2], "r²SCAN+rVV10": [0.84, 1.04, 1.4, 3.3, 4.6], "optB88-vdW": [0.95, 1.0, 1.4, 3.2, 4.5], "RPBE": [1.14, 1.14, -0.6, 1.6, 3.1], "bonds_at_the_saddle": "C–O 1.71 Å", "log10_prefactor": 12.4}, {"step": "CO2* → CO2(g)", "times": "3", "rev-vdW-DF2": [0.3, 0.3, 13.0, 13.1, 13.1], "r²SCAN+rVV10": [0.59, 0.59, 10.5, 11.6, 12.3], "optB88-vdW": [0.24, 0.24, 13.0, 13.1, 13.1], "RPBE": [-0.64, 0.0, 13.0, 13.1, 13.1], "log10_prefactor": 15.7}, {"step": "CH* → C* + H*", "rev-vdW-DF2": [0.09, 1.03, 3.5, 5.2, 6.5], "r²SCAN+rVV10": [0.01, 1.06, 3.3, 5.0, 6.3], "optB88-vdW": [0.13, 1.09, 2.9, 4.8, 6.1], "RPBE": [0.14, 1.08, 3.0, 4.8, 6.1], "bonds_at_the_saddle": "C–H 1.46 Å", "log10_prefactor": 14.3}, {"step": "2 H* → H2*, with no saddle by assumption", "times": "2", "note": "Many starts of H2* fell apart as they relaxed on the learned potential PET-MAD, so the simulation lets it split and rejoin with no saddle, beside any path that has one. DFT didn't test that.", "reaction_energy_eV": {"rev-vdW-DF2": 1.24, "r²SCAN+rVV10": 1.51, "optB88-vdW": 1.13, "RPBE": 1.04}}, {"step": "H2* → H2(g)", "times": "2", "rev-vdW-DF2": [0.05, 0.05, 11.7, 11.6, 11.6], "r²SCAN+rVV10": [0.07, 0.07, 11.5, 11.5, 11.4], "optB88-vdW": [0.06, 0.06, 11.5, 11.5, 11.5], "RPBE": [-0.03, 0.0, 12.6, 12.3, 12.2], "log10_prefactor": 12.1}, {"step": "Ir* → Ir(s)", "reaction_energy_eV": {"rev-vdW-DF2": -0.85, "r²SCAN+rVV10": -0.91, "optB88-vdW": -0.74, "RPBE": -0.7}}]}, {"dose": "O3", "sum": "19/2 O3(g) + CHC* + C* → 3 CO2(g) + 19/2 O2(g) + 1/2 H2O(g) + 3 O*", "steps": [{"step": "O3(g) → O2* + O*", "times": "19/2", "note": "No minimum was found for O3*, whose pieces stand for it.", "rev-vdW-DF2": [-5.43, 0.0, 5.1, 5.0, 5.0], "r²SCAN+rVV10": [-5.93, 0.0, 5.1, 5.0, 5.0], "optB88-vdW": [-5.52, 0.0, 5.1, 5.0, 5.0], "RPBE": [-4.49, 0.0, 5.1, 5.0, 5.0]}, {"step": "O2* → O2(g)", "times": "19/2", "rev-vdW-DF2": [2.0, 2.0, -4.0, -0.4, 2.1], "r²SCAN+rVV10": [1.94, 1.94, -3.5, 0.0, 2.5], "optB88-vdW": [2.02, 2.02, -4.3, -0.6, 1.9], "RPBE": [1.32, 1.32, 3.2, 5.5, 7.1], "log10_prefactor": 17.1}, {"step": "CHC* + O* → CHCO*", "rev-vdW-DF2": [0.01, 1.58, -3.9, -1.0, 1.1], "r²SCAN+rVV10": [0.12, 1.69, -5.1, -1.9, 0.3], "optB88-vdW": [-0.01, 1.53, -3.4, -0.5, 1.5], "RPBE": [-0.21, 1.57, -3.9, -0.9, 1.1], "bonds_at_the_saddle": "C–O 1.89 Å", "log10_prefactor": 12.9}, {"step": "CHCO* + O* → CHC(O)O*", "note": "Its lowest proposed path had no saddle. Any further barrier is the height of a pose on that path over the lowest one.", "rev-vdW-DF2": [-0.08, 0.49, 8.3, 9.3, 10.1], "r²SCAN+rVV10": [-0.13, 0.49, 8.3, 9.3, 10.1], "optB88-vdW": [-0.1, 0.43, 8.9, 9.8, 10.5], "RPBE": [-0.11, 0.45, 8.7, 9.7, 10.4], "log10_prefactor": 13.6}, {"step": "CHC(O)O* + O* → CC(O)O* + OH*", "rev-vdW-DF2": [0.2, 0.73, 6.4, 7.6, 8.4], "r²SCAN+rVV10": [0.21, 0.77, 6.0, 7.2, 8.0], "optB88-vdW": [0.29, 0.79, 5.8, 7.0, 7.9], "RPBE": [0.06, 0.81, 5.5, 6.8, 7.7], "bonds_at_the_saddle": "C–H 1.38 Å, H–O 1.26 Å", "log10_prefactor": 14.0}, {"step": "CC(O)O* → CO2* + C*", "rev-vdW-DF2": [-0.49, 0.61, 7.7, 8.8, 9.6], "r²SCAN+rVV10": [-0.72, 0.63, 7.5, 8.6, 9.4], "optB88-vdW": [-0.42, 0.59, 7.9, 8.9, 9.7], "RPBE": [-0.15, 0.55, 8.3, 9.3, 10.0], "bonds_at_the_saddle": "C–C 2.05 Å", "log10_prefactor": 14.1}, {"step": "2 OH* → H2O* + O*", "times": "1/2", "rev-vdW-DF2": [0.47, 0.47, 9.8, 10.8, 11.4], "r²SCAN+rVV10": [0.59, 0.59, 8.5, 9.7, 10.6], "optB88-vdW": [0.47, 0.47, 9.8, 10.8, 11.3], "RPBE": [0.35, 0.35, 10.9, 11.2, 11.5], "bonds_at_the_saddle": "O–H 1.22 Å, H–O 1.22 Å", "log10_prefactor": 14.9}, {"step": "H2O* → H2O(g)", "times": "1/2", "rev-vdW-DF2": [0.56, 0.56, 9.5, 10.3, 10.9], "r²SCAN+rVV10": [0.72, 0.72, 7.8, 9.0, 9.7], "optB88-vdW": [0.56, 0.56, 9.5, 10.3, 10.9], "RPBE": [0.14, 0.14, 13.0, 13.1, 13.1], "log10_prefactor": 15.3}, {"step": "C* + O* → CO*", "times": "2", "rev-vdW-DF2": [-0.7, 1.42, -2.4, 0.2, 2.1], "r²SCAN+rVV10": [-0.64, 1.54, -3.7, -0.9, 1.2], "optB88-vdW": [-0.81, 1.34, -1.6, 0.9, 2.7], "RPBE": [-1.04, 1.44, -2.6, 0.1, 2.0], "bonds_at_the_saddle": "C–O 2.00 Å", "log10_prefactor": 12.7}, {"step": "CO* + O* → CO2*", "times": "2", "values": "as above"}, {"step": "CO2* → CO2(g)", "times": "3", "values": "as above"}]}]}, "competing_reactions": {"fastest_steps_of_each_reactant_and_ligand": {"Ir(CH2CHCH2)(CO)3*": [{"step": "Ir(CH2CHCH2)(CO)3* → Ir(CH2CHCH2)(CO)* + 2 CO*, with no saddle by assumption", "values": "as above"}, {"step": "Ir(CH2CHCH2)(CO)3* → Ir(CH2CHCH2)(CO)2* + CO*", "rev-vdW-DF2": [-0.4, 0.08, 12.3, 12.4, 12.5], "r²SCAN+rVV10": [-0.45, 0.06, 12.5, 12.6, 12.7], "optB88-vdW": [-0.43, 0.07, 12.4, 12.5, 12.6], "RPBE": [-0.59, 0.04, 12.7, 12.7, 12.8], "bonds_at_the_saddle": "Ir–C 2.50 Å", "log10_prefactor": 13.1}, {"step": "Ir(CH2CHCH2)(CO)3* → Ir(CH2CHCH)(CO)3* + H*", "rev-vdW-DF2": [-0.47, 0.5, 9.5, 10.1, 10.5], "r²SCAN+rVV10": [-0.56, 0.44, 10.2, 10.7, 11.0], "optB88-vdW": [-0.38, 0.66, 7.9, 8.8, 9.4], "RPBE": [-0.38, 0.63, 8.1, 9.0, 9.6], "bonds_at_the_saddle": "C–H 1.45 Å", "log10_prefactor": 14.5}, {"step": "Ir(CH2CHCH2)(CO)3* → Ir(CH2CHCH2)(CO)3(g)", "rev-vdW-DF2": [5.11, 5.11, -34.2, -24.8, -18.2], "r²SCAN+rVV10": [5.78, 5.78, -41.3, -30.7, -23.2], "optB88-vdW": [5.0, 5.0, -33.0, -23.8, -17.4], "RPBE": [2.99, 2.99, -11.7, -6.2, -2.4], "log10_prefactor": 20.1}], "CH2CHCH2*": [{"step": "CH2CHCH2* → CH2CHCH* + H*", "values": "as above"}, {"step": "CH2CHCH2* + O* → CH2CHCH* + OH*", "rev-vdW-DF2": [-0.39, 0.89, 4.8, 6.1, 7.1], "r²SCAN+rVV10": [-0.58, 0.93, 4.3, 5.7, 6.8], "optB88-vdW": [-0.27, 0.96, 4.0, 5.5, 6.6], "RPBE": [-0.28, 0.98, 3.7, 5.3, 6.4], "bonds_at_the_saddle": "C–H 1.40 Å, H–O 1.22 Å", "log10_prefactor": 14.0}], "CO*": [{"step": "CO* → CO(g)", "rev-vdW-DF2": [2.24, 2.24, -7.5, -3.5, -0.7], "r²SCAN+rVV10": [2.48, 2.48, -10.0, -5.6, -2.5], "optB88-vdW": [2.2, 2.2, -7.1, -3.2, -0.4], "RPBE": [1.87, 1.87, -3.6, -0.3, 2.0], "log10_prefactor": 16.2}, {"step": "CO* → C* + O*", "rev-vdW-DF2": [0.7, 2.12, -10.3, -6.5, -3.8], "r²SCAN+rVV10": [0.64, 2.19, -11.0, -7.1, -4.3], "optB88-vdW": [0.81, 2.15, -10.7, -6.8, -4.0], "RPBE": [1.04, 2.48, -14.2, -9.7, -6.5], "bonds_at_the_saddle": "C–O 2.00 Å", "log10_prefactor": 12.1}]}, "the_precursor_alone": {"about": "One dose and purge of the precursor on the clean face at 400 °C, in rev-vdW-DF2's simulation.", "gases_given_off_less_taken_up_per_nm2": {"CO(g)": 230, "C2H2(g)": 110, "H2(g)": 80, "Ir(CH2CHCH2)(CO)3(g)": -76}, "left_on_each_nm2": {"C*": 3.4, "CHC*": 1.9, "C2*": 1.5}, "doubt": "For its gases to leave at 400 °C, the model's crowding has to weaken their binding: C2H2's by at least 1.2 eV. On a real face they may stay, or react in another way.", "one_of_its_routes": "Ir(CH2CHCH2)(CO)3(g) → Ir(s) + 3/2 C2H2(g) + 3 CO(g) + H2(g)", "steps": [{"step": "Ir(CH2CHCH2)(CO)3(g) → Ir(CH2CHCH2)(CO)3*", "values": "as above"}, {"step": "Ir(CH2CHCH2)(CO)3* → Ir(CH2CHCH)(CO)3* + H*", "values": "as above"}, {"step": "Ir(CH2CHCH)(CO)3* → Ir(CO)3* + CH2CHCH*", "rev-vdW-DF2": [-0.39, 0.14, 11.3, 11.6, 11.7], "r²SCAN+rVV10": [-0.52, 0.13, 11.4, 11.6, 11.8], "optB88-vdW": [-0.35, 0.13, 11.3, 11.6, 11.8], "RPBE": [-0.43, 0.12, 11.5, 11.8, 11.9], "bonds_at_the_saddle": "Ir–C 2.59 Å", "log10_prefactor": 12.8}, {"step": "Ir(CO)3* → Ir(CO)2* + CO*", "rev-vdW-DF2": [-0.24, 0.15, 11.9, 12.1, 12.4], "r²SCAN+rVV10": [-0.27, 0.14, 11.9, 12.2, 12.4], "optB88-vdW": [-0.3, 0.1, 12.4, 12.6, 12.7], "RPBE": [-0.46, 0.02, 13.0, 13.1, 13.1], "bonds_at_the_saddle": "Ir–C 2.49 Å", "log10_prefactor": 13.5}, {"step": "Ir(CO)2* → Ir(CO)* + CO*", "note": "Its top is the highest of several saddles.", "rev-vdW-DF2": [-0.19, 0.08, 11.7, 11.9, 11.9], "r²SCAN+rVV10": [-0.24, 0.09, 11.7, 11.8, 11.9], "optB88-vdW": [-0.21, 0.1, 11.6, 11.7, 11.8], "RPBE": [-0.19, 0.19, 10.6, 11.0, 11.2], "bonds_at_the_saddle": "Ir–C 2.16 Å", "log10_prefactor": 12.6}, {"step": "CH2CHCH* → CHCHCH* + H*", "values": "as above"}, {"step": "CHCHCH* → C2H2* + CH*", "values": "as above"}, {"step": "Ir(CO)* → Ir* + CO*", "values": "as above"}, {"step": "CO* → CO(g)", "times": "3", "values": "as above"}, {"step": "CH* → C* + H*", "times": "1/2", "values": "as above"}, {"step": "CH* + C* → CHC*", "times": "1/2", "rev-vdW-DF2": [0.58, 1.93, -7.6, -4.0, -1.4], "r²SCAN+rVV10": [0.71, 2.06, -8.9, -5.1, -2.4], "optB88-vdW": [0.47, 1.88, -7.0, -3.5, -1.0], "RPBE": [0.56, 1.91, -7.3, -3.8, -1.3], "bonds_at_the_saddle": "C–C 1.95 Å", "log10_prefactor": 13.0}, {"step": "CHC* + H* → C2H2*", "times": "1/2", "rev-vdW-DF2": [-0.21, 0.73, 5.1, 6.5, 7.4], "r²SCAN+rVV10": [-0.11, 0.81, 4.2, 5.8, 6.8], "optB88-vdW": [-0.27, 0.73, 5.1, 6.5, 7.4], "RPBE": [-0.26, 0.72, 5.2, 6.6, 7.5], "bonds_at_the_saddle": "C–H 1.47 Å", "log10_prefactor": 12.9}, {"step": "C2H2* → C2H2(g)", "times": "3/2", "rev-vdW-DF2": [3.71, 3.71, -21.8, -15.0, -10.3], "r²SCAN+rVV10": [4.03, 4.03, -25.2, -17.8, -12.7], "optB88-vdW": [3.55, 3.55, -20.1, -13.6, -9.0], "RPBE": [2.96, 2.96, -13.8, -8.4, -4.6], "log10_prefactor": 17.6}, {"step": "2 H* → H2*, with no saddle by assumption", "values": "as above"}, {"step": "H2* → H2(g)", "values": "as above"}, {"step": "Ir* → Ir(s)", "values": "as above"}]}, "by_thermodynamics": {"about": "Each reactant's most favourable overall reaction by itself or with the film, whatever its rate, among the calculated solids and this network's gases, by rev-vdW-DF2's free energy at 300 °C.", "Ir(CH2CHCH2)(CO)3": {"reaction": "Ir(CH2CHCH2)(CO)3(g) → Ir(s) + 13/4 C(s) + 3/2 CO2(g) + 5/4 CH4(g)", "electronic energy, and free energy at 200, 300 and 400 °C with each gas at 1 bar, in eV": {"rev-vdW-DF2": [-3.53, -4.22, -4.36, -4.49], "r²SCAN+rVV10": [-3.64, -4.33, -4.47, -4.6], "optB88-vdW": [-3.45, -4.14, -4.28, -4.41], "RPBE": [-2.73, -3.43, -3.56, -3.69]}, "agreement": "The functionals agree on the sign at 300 °C, where they differ by up to 0.91 eV, or 22% of its mean size."}, "O3": {"reaction": "3/2 Ir(s) + O3(g) → 3/2 IrO2(s)", "electronic energy, and free energy at 200, 300 and 400 °C with each gas at 1 bar, in eV": {"rev-vdW-DF2": [-5.52, -4.38, -4.16, -3.93], "r²SCAN+rVV10": [-6.27, -5.12, -4.9, -4.68], "optB88-vdW": [-5.96, -4.81, -4.59, -4.37], "RPBE": [-4.19, -3.04, -2.82, -2.6]}, "agreement": "The functionals agree on the sign at 300 °C, where they differ by up to 2.08 eV, or 51% of its mean size."}}, "decomposition_in_the_gas": {"method": "Single points in Gaussian bases in our DFT code, on PBE0-D3(BJ) structures, for the single steps that a search with the learned potential OrbMol-v2 found likeliest. Saddles have transition-state theory's rates, and bonds that break without one a ceiling, from rejoining at every collision. The rates are for 10 Pa of the vapour in 100 Pa of N2, and are forward ones alone, so less is lost where the products rejoin. Surfaces, chains and routes of several steps aren't counted, and can be far faster. Against 5 measured rates of silanes' and aluminium alkyls' eliminations at high pressure, the rates were off by a mean factor of 18.1 in ωB97M-V, 19.8 in PBE0-D3(BJ) and 86.0 in r²SCAN-D4. As free-energy barriers, in ωB97M-V, 8 differences between them of over 0.2 eV (0.68 on average) were 29% off, and 100% had the right sign. So ωB97M-V missed our pass mark (tenfold, with differences under 50% off and 85% right in sign). No transition metal's rate was checked, nor the slowing at low pressure. These rates aren't in the simulation.", "Ir(CH2CHCH2)(CO)3": {"fastest_at_400_°C": "Ir(CH2CHCH2)(CO)3 → Ir(CH2CHCH2)(CO)2 + CO", "log10 of a ceiling on the calculated channels' forward rate per second at 200, 300 and 400 °C": {"ωB97M-V": [6.3, 6.6, 6.7], "PBE0-D3(BJ)": [5.6, 6.2, 6.6], "r²SCAN-D4": [5.3, 6.1, 6.5], "ωB97M(2)": [5.9, 6.4, 6.7], "CCSD(T)": [6.3, 6.7, 6.7]}}, "O3": {"fastest_at_400_°C": "O3 → O2 + O", "log10 of a ceiling on the calculated channels' forward rate per second at 200, 300 and 400 °C": {"ωB97M-V": [0.5, 1.8, 2.7], "PBE0-D3(BJ)": [0.5, 1.8, 2.7], "r²SCAN-D4": [-1.4, 0.2, 1.4], "ωB97M(2)": [0.3, 1.6, 2.5], "CCSD(T)": [-1.6, 0.1, 1.3]}}}}, "simulated_growth": {"about": "Simulated every 25 °C. Growth is the metal's atoms a nm² in the last cycle, and counts from 0.15. It's unlimited, as in chemical vapour deposition, if it's over 30 or if a dose of the precursor by itself still deposits over a quarter as much after 200 to 1,900 s of it, on the shared steps, which lack any traps or routes that this cycle's add. That deposit may then still be changing, by tenfold or more. What one reactant deposits otherwise is named at about that share, and etching is a net loss of the metal. Such rates assume an endless supply of gas. Self-limited growth needn't be saturated, since the cycle may clear the residues that stop a reactant by itself. A window is where growth is self-limited, the metal's share of the deposit is within 9 at.% of the film's, the precursor doesn't go on depositing with its residues, and no foreign solid is named. One is named only if it's favoured at the end of every dose (in unlimited growth, of the precursor's), among the elements and the incomplete set of compounds, nearly all binary, that were calculated. The face also has to hold over one atom a nm² of each of its foreign elements, even if only in whole ligands, so a solid may be favoured within a window too. Of several, the one that gains most for each of its atoms is named, though another may be more stable. All four functionals put every checked deposition from a halide, a carbonyl or RuO4 too far uphill, by about half of its enthalpy's mean size, so a lack of growth, or etching, may be false even where they agree.", "doubt": "As the precursor lands, a ligand already lets go of much of its hold on the metal, so its binding includes that, and its first barriers aren't those of the whole molecule. Whether a search finds such a form is partly chance, and can make similar precursors' binding differ by over 2 eV. The precursor's carbon has no sink in the model's main runs, so any that stays shuts the face, and limits the growth by assumption. A lack of deposition by the precursor alone, or a window's upper end, is therefore no sign that it's stable. In the other limit, if its carbon can also become graphite with no barrier, which may be too easy, the precursor alone first goes on depositing at 175 °C in rev-vdW-DF2. Only bare C atoms and chains become graphite, so any other fragments can jam the face, and delay that by over 100 K. IrO2 or IrO3 leaves as fast as its vapour pressure in the model allows at 325 to 650 °C in rev-vdW-DF2; 500 to 650 °C in r²SCAN+rVV10; 350 to 650 °C in optB88-vdW. That rate is an upper bound, and the pressure can be several powers of ten off, so any etching, onset or end of growth there is unsure. Up to 400 °C the film is etched as IrO3 in only some functionals (50 to 400 °C in RPBE), so that may be their error. At 50 °C that gas's vapour pressure is about 1e-21 Pa in rev-vdW-DF2, 1e-30 Pa in r²SCAN+rVV10, 1e-22 Pa in optB88-vdW and 1e2 Pa in RPBE.", "rev-vdW-DF2": {"°C": [100, 150, 200, 250, 300, 350, 400], "Ir in a cycle": [0, 4.9, 4.9, 5.0, 7.1, 20, 69], "Ir from the precursor alone, with no sink for its carbon": [0, 0, 0.014, 0.17, 2.3, 17, 73], "Ir from the precursor alone, if its residues can form solids, and its carbon graphite, with no barrier": [0, 0.14, 5.9, 38, 440, 3800, 25000], "C left in broken ligands by its first dose": [15, 15, 13, 12, 12, 12, 10], "at_125_°C_where_the_cycles_give_no_growth": {"left_on_each_nm2": {"O*": 13, "CHCHCH*": 4.4, "CCO*": 1.2}, "most_limiting_step": "The face is still slowly filling with O, of which the doses remove less than they bring."}}, "r²SCAN+rVV10": {"outcomes": {"50 to 150 °C": "no growth of Ir, with solid C favoured", "175 to 300 °C": "self-limited growth", "325 to 650 °C": "unlimited growth, with solid C favoured"}, "°C": [100, 150, 200, 250, 300, 350, 400], "Ir in a cycle": [0, 0.06, 5.0, 5.0, 5.9, 11, 45], "Ir from the precursor alone, with no sink for its carbon": [0, 0, 0.008, 0.048, 0.66, 6.9, 44], "Ir from the precursor alone, if its residues can form solids, and its carbon graphite, with no barrier": [0, 0.038, 4.1, 18, 200, 1800, 11000], "still_changing_in_the_last_cycle": "150 °C", "C left in broken ligands by its first dose": [9.3, 15, 14, 13, 13, 12, 12], "at_150_°C_where_the_cycles_give_no_growth": {"left_on_each_nm2": {"O*": 13, "CCO*": 5.3, "CHCHCH*": 2.4}, "most_limiting_step": "CHCHCH* → C2H2* + CH*, in the dose and purge of O3. Its barrier on the bare face is 0.93 eV. Made ten times faster both ways, it raises the growth a few cycles later from 0.057 to 5, the most of 1 tried that pile up no residue. Over the last 20 of 200 more cycles the mean growth is 5 with that haste, and 0.018 without."}}, "optB88-vdW": {"outcomes": {"50 to 150 °C": "no growth of Ir, with solid C favoured", "175 to 225 °C": "self-limited growth", "250 to 575 °C": "unlimited growth, with solid C favoured", "600 to 650 °C": "etching"}, "°C": [100, 150, 200, 250, 300, 350, 400], "Ir in a cycle": [0, 0.14, 4.9, 7.4, 23, 64, 180], "Ir from the precursor alone, with no sink for its carbon": [0, 0, 0.23, 3.1, 20, 63, 180], "Ir from the precursor alone, if its residues can form solids, and its carbon graphite, with no barrier": [0, 0.051, 5.2, 20, 230, 2200, 14000], "C left in broken ligands by its first dose": [15, 15, 14, 12, 12, 11, 9.3], "at_150_°C_where_the_cycles_give_no_growth": {"left_on_each_nm2": {"O*": 13, "CHCHCH*": 4.7, "CCO*": 0.38, "IrO*": 0.17}, "most_limiting_step": "CHCHCH* → C2H2* + CH*, in the dose and purge of O3. Its barrier on the bare face is 1.00 eV. Made ten times faster both ways, it raises the growth a few cycles later from 0.14 to 4.9, the most of 25 tried that pile up no residue. Over the last 20 of 200 more cycles the mean growth is 4.9 with that haste, and 0.13 without."}}, "RPBE": {"outcomes": {"50 to 100 °C": "etching, with solid C favoured", "125 to 650 °C": "etching"}, "°C": [100, 150, 200, 250, 300, 350, 400], "Ir in a cycle": [-1500, -16000000, -15000000, -14000000, -12000000, -11000000, -10000000], "Ir from the precursor alone, with no sink for its carbon": [0, 0, 0.0063, 0.0071, 0, 0, 0], "Ir from the precursor alone, if its residues can form solids, and its carbon graphite, with no barrier": [0.029, 0.2, 6.5, 57, 630, 5000, 28000], "C left in broken ligands by its first dose": [11, 11, 9.8, 9.8, 8.2, 6.9, 7.0]}, "rev-vdW-DF2, if every adsorbate crowds every other": {"50 to 125 °C": "no growth of Ir, with solid C favoured", "150 to 200 °C": "self-limited growth, with solid C favoured", "225 to 275 °C": "self-limited growth", "300 to 500 °C": "unlimited growth, with solid C favoured", "525 to 650 °C": "etching"}}, "one_simulated_cycle": {"about": "Cycle 3 of rev-vdW-DF2's simulation at 225 °C, on each nm². Only the largest amounts are given.", "doses": [{"dose": "Ir(CH2CHCH2)(CO)3", "gases_given_off_less_taken_up": {"CO2(g)": 11, "H2(g)": 6.7, "Ir(CH2CHCH2)(CO)3(g)": -4.9, "CO(g)": 3.4, "H2O(g)": 2.0, "C2H2(g)": 1.1}, "left_after_its_purge": {"CHC*": 4.2, "C*": 3.5, "C2H2*": 0.14, "H*": 0.08}}, {"dose": "O3", "gases_given_off_less_taken_up": {"O2(g)": 26000000, "O3(g)": -17000000, "CO2(g)": 12, "H2O(g)": 2.3}, "left_after_its_purge": {"O*": 13}}]}, "simulated_window_up_to_400_°C": {"rev-vdW-DF2": "150 to 275 °C", "r²SCAN+rVV10": "175 to 300 °C", "optB88-vdW": "175 to 225 °C", "RPBE": "none", "agreement": "The functionals disagree on whether there is one.", "rev-vdW-DF2, if every adsorbate crowds every other": "225 to 275 °C", "rev-vdW-DF2, if the steps whose tops weren't found have no barrier": "150 to 275 °C", "what the precursor's own deposition leaves of each window if its carbon can also become graphite with no barrier": {"rev-vdW-DF2": "150 °C", "r²SCAN+rVV10": "175 °C", "optB88-vdW": "175 °C"}, "caveat": "Within rev-vdW-DF2's window, a long dose of the precursor by itself favours solid C. It might go on decomposing on that solid, which the model can't show, so a real window may end far lower.", "solids_within_a_cycle": "At 225 °C rev-vdW-DF2 favours solid C after Ir(CH2CHCH2)(CO)3, by 1.43 eV an atom; and IrO2 after O3, by 0.49 eV an atom. The model keeps such atoms on top, for another dose to remove, so a real film may be less pure, or that solid."}}